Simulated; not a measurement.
{"formula": "LaBN2", "space_group": "P-1", "property": "Bader charges", "method": {"name": "r²SCAN, with Bader's analysis of the density", "program": "our DFT code", "known_error": "In our tests on over 100 crystals, our DFT code's and VASP's mean charges of an element differed by 0.01 e in the median, and by about 0.3 e at most, in perchlorates, where our DFT code's match a calculation with all the electrons."}, "notes": ["Sites are numbered by element in the order of the structure's list, and are given only where an element's atoms differ by 0.05 e or more.", "A Bader charge is not an oxidation state: in a salt it's usually smaller, and in an alloy it also counts how the atoms share the space.", "Our own script averages the atoms' charges, and gives any maximum of the density on a bond between two like atoms of a non-metal or metalloid to those atoms.", "The remaining notes are on the crystal's structure and ground state.", "The gap in r²SCAN is typically 20 to 30% too narrow, by our tests."], "values": {"mean_charges_e": {"La": 1.97, "B": 2.21, "N": -2.09}, "charges_of_unlike_sites_e": {"N1": -2.01, "N2": -1.99, "N3": -2.02, "N4": -2.15, "N5": -2.19, "N6": -2.18}, "mean_basin_volumes_Å3": {"La": 18.6, "B": 2.1, "N": 15.1}}, "structure": {"cell": {"a": 6.613, "b": 6.929, "c": 7.817, "alpha": 105.96, "beta": 90.6, "gamma": 115.9}, "sites": [["La", "2i", 0.0332, 0.2826, 0.0782], ["La", "2i", 0.0394, 0.2852, 0.5627], ["La", "2i", 0.4437, 0.1631, 0.7979], ["B", "2i", 0.2342, 0.0809, 0.2743], ["B", "2i", 0.3984, 0.7095, 0.8269], ["B", "2i", 0.3987, 0.7216, 0.5144], ["N", "2i", 0.0124, 0.0169, 0.7516], ["N", "2i", 0.2625, 0.5909, 0.3402], ["N", "2i", 0.2665, 0.5547, 0.9211], ["N", "2i", 0.2723, 0.715, 0.671], ["N", "2i", 0.3535, 0.14, 0.4558], ["N", "2i", 0.356, 0.1315, 0.1217]], "relaxed_in": "r²SCAN", "starting_structure": "a measured one from the Crystallography Open Database"}, "ground_state": {"method": "r²SCAN", "program": "our DFT code", "energy_above_hull_meV_per_atom": 0, "magnetic_order": "none"}, "notes_on_the_results": {"notes": ["The remaining notes are on the crystal's structure and ground state.", "An estimate puts this formula's other structure higher. It rests on a stored DFT result in our DFT code's r²SCAN+rVV10, shifted by a fit to the scale of our DFT code's r²SCAN. Only the shift depends on a structure that a learned potential relaxed."]}, "run_times": {"this_property": ["Our DFT code, r²SCAN single point with Bader charges (24 atoms, 144 k-points): 15 s on 16 vCPUs (AMD EPYC)."]}}